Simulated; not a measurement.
{"formula": "Cs2KV3F12", "space_group": "P-1", "property": "effective masses", "method": {"name": "r²SCAN+U without spin–orbit coupling or phonons, as the bare bands' conductivity masses, averaged over each edge's carriers at 300 K", "program": "The DFT code and BoltzTraP2 26.3.1"}, "notes": ["A carrier's mass is the harmonic mean over directions.", "The distance to the next band is the least at one k-point, among the states within 0.1 eV of the edge.", "A density-of-states mass is that of one band with both spins which would hold as many carriers.", "The moments are held in their order, which a real crystal may have lost at 300 K. Another order, even of nearly the same energy, can halve or double a heavy mass.", "Values are capped at 50 mₑ. A heavier mass is only rough, and the interpolation's noise can make it far too light.", "These masses can depend strongly on the U, and with the same U two codes differed by a quarter in one of our tests. Real carriers in such a crystal may hop as small polarons, which are left out.", "Coordinates of k are in the reciprocal axes of the conventional cell.", "The remaining notes are on the crystal's structure and ground state.", "In our tests on five chlorides and bromides, the gap in r²SCAN with a U was up to 1.5 eV too narrow. We have tested no fluoride, whose gap may be several eV too narrow.", "r²SCAN+U can choose the wrong magnetic order, or give one to a crystal that really has none.", "With a U, an order of the d orbitals can distort a crystal far more than it really does."], "caution": "Some of these results are doubtful; see the notes after them.", "structure": {"cell": {"a": 7.386, "b": 7.485, "c": 7.496, "alpha": 60.13, "beta": 62.26, "gamma": 62.14}, "sites": [["Cs", "2i", 0.1517, 0.6259, 0.633], ["K", "1a", 0, 0, 0], ["V", "1d", 0.5, 0, 0], ["V", "1e", 0.5, 0.5, 0], ["V", "1f", 0.5, 0, 0.5], ["F", "2i", 0.2019, 0.0494, 0.5872], ["F", "2i", 0.2026, 0.5861, 0.0466], ["F", "2i", 0.205, 0.1273, 0.1081], ["F", "2i", 0.4433, 0.7303, 0.1018], ["F", "2i", 0.4528, 0.1013, 0.7163], ["F", "2i", 0.4623, 0.3101, 0.2999]], "relaxed_in": "r²SCAN+U (U = 1 eV on V)", "starting_structure": "a calculated one from the Alexandria database"}, "values": {"electron_mass_mₑ": "over 50", "electron_masses_by_direction_mₑ": {"at 14° from [01−1]": 41, "at 17° from b": "over 50", "at 4° from the normal to the bc plane": "over 50"}, "electron_density_of_states_mass_mₑ": 19, "effective_density_of_conduction_states_at_300_K_per_cm3": 2.1e+21, "conduction_bottom_at": "zone-boundary point k = (0, 0.5, 0.5)", "distance_to_the_next_conduction_band_of_its_spin_eV": 0.0, "distance_to_the_conduction_bottom_of_the_other_spin_eV": 1.24, "hole_mass_mₑ": "over 50", "hole_masses_by_direction_mₑ": {"at 10° from c": "over 50", "at 25° from [11−1]": "over 50", "at 13° from the normal to the ac plane": "over 50"}, "hole_density_of_states_mass_mₑ": 17, "effective_density_of_valence_states_at_300_K_per_cm3": 1.8e+21, "valence_top_at": "zone-boundary point k = (0.5, 0.5, 0.5)", "distance_to_the_next_valence_band_of_its_spin_eV": 0.03, "distance_to_the_valence_top_of_the_other_spin_eV": "over 3"}, "ground_state": {"method": "r²SCAN+U", "program": "dft", "energy_above_hull_meV_per_atom": 0, "magnetic_order": "ferromagnetic", "kind_of_order_is_decided_in_this_method": false}, "notes_on_the_results": {"notes": ["The conduction band comes within 0.02 eV of its bottom at the zone-boundary point k = (0.5, 0.5, 0.5) too.", "Electrons, whose edge lies at the zone-boundary point k = (0, 0.5, 0.5): 41.3 mₑ at 14° from [01−1], 150 at 17° from b and 430 at 4° from the normal to the bc plane, with a harmonic mean of 90. Their band comes within 0.02 eV of that edge at the zone-boundary point k = (0.5, 0.5, 0.5), where the gap counts as direct. Their density-of-states mass, that of one band with both spins which would hold as many carriers as all their valleys do, is 19.1 mₑ. At the edge's own wavevector, the next band of its spin lies 0.11 eV higher. Among the states within 0.1 eV of the edge, that vertical distance falls to zero. The other spin's edge lies about 1.24 eV higher.", "Holes, whose edge lies at the zone-boundary point k = (0.5, 0.5, 0.5): 53 mₑ at 10° from c, 230 at 25° from [11−1] and 340 at 13° from the normal to the ac plane, with a harmonic mean of 110. Their density-of-states mass, that of one band with both spins which would hold as many carriers as all their valleys do, is 17.2 mₑ. At the edge's own wavevector, the next band of its spin lies 0.11 eV lower. Among the states within 0.1 eV of the edge, that vertical distance falls to about 0.03 eV. The other spin's edge lies about 3.44 eV lower.", "HSE06 puts the conduction bottom at zone-boundary point k = (0.5, 0, 0), so the electrons' masses may differ from these.", "HSE06 puts the valence top at zone-boundary point k = (0.5, 0, 0), so the holes' masses may differ from these.", "The gap of these bands, 1.72 eV, is well under HSE06's, 3.33, but HSE06 can overstate the gaps of such compounds, so either may be the nearer.", "The remaining notes are on the crystal's structure and ground state.", "The crystal's relaxation began in space group R-3m with 18 atoms in the primitive cell, and didn't keep that symmetry.", "The magnetic order is undecided, since an order that lay near or below parallel spins in rougher runs has no final run on this structure."], "on_the_method": {"known_error": "We have no test on magnets or on bands as narrow as its electrons' and holes', whose masses depend strongly on the functional and the U, and whose real carriers often hop as small polarons."}}, "run_times": {"this_property": ["r²SCAN+U single point with band energies, 5 runs (18 atoms, 5×5×5 k-mesh, spin-polarised): from 29 s (bands at 1 k-point) to 1.7 min (bands at 320 k-points) on 16 vCPUs (Intel Xeon), summing to 4.7 min.", "BoltzTraP2, band interpolation and Boltzmann transport (18 atoms, 8 bands, 145 irreducible k-points): 6 s on 4 vCPUs (AMD EPYC).", "Together these used 76 vCPU-minutes."]}}